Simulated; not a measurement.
{"formula": "Ba2Zn3Ga2", "space_group": "C2/m", "property": "Bader charges", "method": {"name": "r²SCAN, with Bader's analysis of the density", "program": "our DFT code", "known_error": "In our tests on over 100 crystals, our DFT code's and VASP's mean charges of an element differed by 0.01 e in the median, and by about 0.3 e at most, in perchlorates, where our DFT code's match a calculation with all the electrons."}, "notes": ["Sites are numbered by element in the order of the structure's list, and are given only where an element's atoms differ by 0.05 e or more.", "A Bader charge is not an oxidation state: in a salt it's usually smaller, and in an alloy it also counts how the atoms share the space.", "Our own script averages the atoms' charges, and gives any maximum of the density on a bond between two like atoms of a non-metal or metalloid to those atoms.", "Electrons between the atoms, as in an electride, count as an atom's unless the density has a maximum there."], "caution": "The crystal's structure or ground state is in some doubt; see the notes after the results.", "structure": {"cell": {"a": 12.541, "b": 4.291, "c": 7.093, "beta": 102.75}, "sites": [["Ba", "4i", 0.3194, 0, 0.2714], ["Zn", "2a", 0, 0, 0], ["Zn", "4i", 0.0462, 0, 0.3611], ["Ga", "4i", 0.4087, 0, 0.8289]], "relaxed_in": "r²SCAN", "starting_structure": "a calculated one from the Alexandria database"}, "values": {"mean_charges_e": {"Ba": 1.19, "Zn": -0.38, "Ga": -0.62}, "charges_of_unlike_sites_e": {"Zn1": -0.29, "Zn2": -0.42}, "mean_basin_volumes_Å3": {"Ba": 30.8, "Zn": 22.8, "Ga": 28.0}}, "ground_state": {"method": "r²SCAN", "program": "our DFT code", "energy_above_hull_meV_per_atom": 71, "magnetic_order": "ferromagnetic", "kind_of_order_is_decided_in_this_method": false}, "notes_on_the_results": {"notes": ["The remaining notes are on the crystal's structure and ground state.", "The magnetic order is undecided, since no order with opposed spins was tried. DFT often gives a metal weak moments that the real one lacks, so this one's may not be real."]}, "run_times": {"this_property": ["Our DFT code, r²SCAN single point with Bader charges (7 atoms, 560 k-points, spin-polarised): 42 s on 16 vCPUs (AMD EPYC)."]}}